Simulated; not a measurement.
{"series": "On the (110) face of a rutile dioxide, a metal atom takes 3 HCOO", "what_changes": "the compound", "about": "These values are gathered from the members' own records, and the series may have further members that aren't given here. A pair of members is compared in the methods that have both. The methods disagree on it if two put it in opposite orders, each by more than any stated margin, and it's otherwise too close to tell if one is within that margin. Signs are counted likewise. A percentage is null where the mean size is within the margin. Agreement between methods doesn't show that they're right.", "quantities": [{"quantity": "the energy to take up the last ligand from its acid, in eV", "methods_and_checks": ["A model of a step in thermal atomic layer etching. Materials and reagents are varied systematically, so this pair needn't be a known or workable etch. Each value is the energy of its equation's right side less the left, so a large positive one is a very unfavourable step. What isn't in square brackets is a gas. Each gas is the one written molecule, though some would condense or form dimers, as those of Al and Ga do strongly. Plane-wave PAW DFT, with no zero-point terms. Learned potentials proposed the structures, r²SCAN+rVV10 converged them, and any other method is a single point on those. RPBE has no dispersion term, so can put a state that dispersion binds, as it does a large adsorbed molecule, far too high. This sort missed our check against whether acetylacetone etches oxide powders continuously, a little or not at all, which tests only an order. Over 9 cases, the energy of an atom's whole removal from one flat face in r²SCAN+rVV10 put 7 of 20 like pairs (35%) in the measured order, where the mark was 75% and chance gives 50%. So these energies alone don't tell which oxides an acid etches. No other acid was tested. Split afterwards, 4 of 6 pairs of one valence were right, but only 3 of the other 14. The likely reason is that these energies lack the entropy of the gas that is used up, and so favour a metal that takes more ligands. With two or more ligands on the atom, one search alone can miss a far lower form. "], "members": [{"member": "GeO₂", "note": "[Ge with 2 HCOO, 2 H] + HCOOH → [Ge with 3 HCOO, 3 H]. With 3 HCOO, the Ge atom has moved 2.1 Å from its site, and is already partly removed. By a learned potential, the surface with 3 HCOO on its Ge atom and 3 H on its O atoms is metastable by about 2.7 eV. Its own record lists a doubt.", "r²SCAN+rVV10": -1.05, "HSE06-D3(BJ)": -0.91, "rev-vdW-DF2": -0.81, "RPBE": -0.12, "ωB97M-V": -0.99}, {"member": "TiO₂", "note": "[Ti with 2 HCOO, 2 H] + HCOOH → [Ti with 3 HCOO, 3 H]. With 3 HCOO, the Ti atom has moved 2.0 Å from its site, and is already partly removed. By a learned potential, the surface with 2 HCOO on its Ti atom and 2 H on its O atoms is metastable by about 1.2 eV. Its own record lists a doubt.", "r²SCAN+rVV10": -0.69, "HSE06-D3(BJ)": -0.67, "rev-vdW-DF2": -0.52, "RPBE": -0.01, "ωB97M-V": -0.65}], "agreement": {"margin": 0.03, "all methods but RPBE": {"on_each_member's_sign": {"agree": 2, "disagree": 0}, "on_each_pair's_order": {"agree": 1, "disagree": 0}}, "all methods": {"on_each_member's_sign": {"agree": 1, "disagree": 0, "too_close_to_tell": 1}, "on_each_pair's_order": {"agree": 1, "disagree": 0}}, "HSE06-D3(BJ) against r²SCAN+rVV10": {"on_each_member's_sign": {"agree": 2, "disagree": 0}, "on_each_pair's_order": {"agree": 1, "disagree": 0}, "mean_difference": 0.08, "mean_absolute_difference_as_percent_of_the_mean_size": 9.2, "mean_absolute_difference_in_changes_between_members_as_percent_of_their_mean_size": 33.3}, "rev-vdW-DF2 against r²SCAN+rVV10": {"on_each_member's_sign": {"agree": 2, "disagree": 0}, "on_each_pair's_order": {"agree": 1, "disagree": 0}, "mean_difference": 0.205, "mean_absolute_difference_as_percent_of_the_mean_size": 23.6, "mean_absolute_difference_in_changes_between_members_as_percent_of_their_mean_size": 19.4}, "ωB97M-V against r²SCAN+rVV10": {"on_each_member's_sign": {"agree": 2, "disagree": 0}, "on_each_pair's_order": {"agree": 1, "disagree": 0}, "mean_difference": 0.05, "mean_absolute_difference_as_percent_of_the_mean_size": 5.7, "mean_absolute_difference_in_changes_between_members_as_percent_of_their_mean_size": 5.6}, "RPBE against r²SCAN+rVV10": {"on_each_member's_sign": {"agree": 1, "disagree": 0, "too_close_to_tell": 1}, "on_each_pair's_order": {"agree": 1, "disagree": 0}, "mean_difference": 0.805, "mean_absolute_difference_as_percent_of_the_mean_size": 92.5, "mean_absolute_difference_in_changes_between_members_as_percent_of_their_mean_size": 69.4}}}]}